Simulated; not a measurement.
{"formula": "NpNTe", "space_group": "P4/nmm", "property": "relaxed structure and formation energy", "method": {"name": "r²SCAN+rVV10", "program": "dft", "known_error": "On compounds of Pa to Cm in our tests, with or without rVV10, it missed over 50 measured formation enthalpies by 0.07 to 0.08 eV per atom and 147 volumes by 2.2% on average."}, "notes": ["A learned potential took the relaxation's first steps, and DFT finished it. No distortion of lower symmetry was looked for, except any that an order of spins or orbitals brings, so the crystal may be unstable against one.", "The values with spin–orbit coupling rest on a further run, with no atom moved and the spins started along c. All the others leave it out. With Pa to Cm we haven't tested the coupling's effect on the formation energy against measurement, and it can differ much between functionals and between programs.", "The hull is built from a list of measured and predicted phases of these elements, in the same method. Most of those were relaxed by a learned potential and then loosely by DFT, which in a few left the potential's cell as it was.", "In our tests the cohesive energies of Th to Cm missed by up to 1 eV per atom.", "The states at the Fermi level are averaged over about 0.1 eV.", "The formation energy is relative to α-Np, N₂ molecules and trigonal Te.", "Our list of phases has no other structure of this formula, so none was compared.", "A partly filled 5f shell has several states in r²SCAN, and a calculation can end in one that is up to 0.1 eV per atom above the lowest, with another gap and another ranking of the magnetic orders. In our tests, r²SCAN's volumes for metals with moments on uranium, plutonium or americium ran from 6% too small to 15% too large.", "The moments on neptunium are the spins alone, without the orbital moment, which opposes the spin and is usually as large or larger. The real moments on neptunium, and their order, may be quite different, and in many such metals they vanish.", "Neptunium has no stable isotope, so this crystal is radioactive.", "DFT can miss strong correlation in the 5f bands of neptunium, so the real states at the Fermi level may be quite different.", "r²SCAN+rVV10 can give a metal moments that are too large, or that the real one lacks, and can choose the wrong order."], "caution": "Some of these results are doubtful; see the notes after them.", "structure": {"origin_choice": 2, "cell": {"a": 3.932, "c": 7.583}, "sites": [["Np", "2c", 0.25, 0.25, 0.1488], ["N", "2a", 0.75, 0.25, 0], ["Te", "2c", 0.25, 0.25, 0.6344]], "relaxed_in": "r²SCAN+rVV10", "before_relaxation": {"source": "a calculated one from the Alexandria database", "space_group": "P4/nmm", "origin_choice": 2, "cell": {"a": 3.881, "c": 7.869}, "sites": [["Np", "2c", 0.25, 0.25, 0.1434], ["N", "2a", 0.75, 0.25, 0], ["Te", "2c", 0.25, 0.25, 0.6412]]}}, "values": {"formation_energy_eV_per_atom": -1.345, "energy_above_hull_meV_per_atom": 30, "cohesive_energy_eV_per_atom": 5.42, "band_gap_eV": 0.0, "states_at_fermi_level_per_eV_per_atom": 0.61, "unenhanced_sommerfeld_coefficient_mJ_per_K2_per_mol_of_atoms": 1.44, "density_g_per_cm3": 10.73, "volume_Å3_per_atom": 19.54, "magnetic_order": "antiferromagnetic", "kind_of_order_is_decided_in_this_method": true, "net_moment_μB_per_formula_unit": 0.0, "formation_energy_with_spin_orbit_eV_per_atom": -1.372, "band_gap_with_spin_orbit_eV": 0.0, "states_at_fermi_level_with_spin_orbit_per_eV_per_atom": 0.65, "dimensions_of_bonding": 3, "is_polar": false, "nearest_neighbours_Å": {"Np–N": 2.27, "Np–Te": 3.23}, "neighbours": {"Np": "4 N at 2.27 Å, 5 Te (4 at 3.23 and 1 at 3.68 Å) and 4 Np at 3.58 Å [1 more Te at 3.90 Å]", "N": "4 Np at 2.27 Å", "Te": "5 Np (4 at 3.23 and 1 at 3.68 Å) and 4 Te at 3.45 Å"}, "lowest_mixture_of_other_formulas": [{"formula": "Np2N2Te", "space_group": "I4/mmm", "share_of_atoms": 0.833, "formation_energy_eV_per_atom": -1.65, "structure_is_by_analogy": true}, {"formula": "Te", "share_of_atoms": 0.167}], "energy_above_that_mixture_meV_per_atom": 30}, "notes_on_the_results": {"notes": ["Through its 4 N and 5 Te, Np shares faces with 4 Np, edges with 8 Np, and corners with 4 Np.", "The strongest bonds, judged by their lengths, form a three-dimensional network, which would be layers without the Np–Te bonds of 3.68 Å or more.", "The relaxed crystal is itself among the listed phases, one built by analogy with a form of UNTe.", "The starting structure's symmetry leaves electrons in a partly filled degenerate level, so strains that split it were tried too, and led to this state.", "Spin–orbit coupling, which the search of orders leaves out, splits an f shell's levels by itself, so the real crystal may gain nothing by distorting.", "A distortion to a lower symmetry strains the crystal by up to 0.2%, which is averaged out in the structure that is given."]}, "run_times": {"relaxation_and_ground_state": ["The learned potential PET-OMat, first guess at the structure, which DFT may not use (6 atoms): 15 s on 4 vCPUs (Intel Xeon).", "r²SCAN+rVV10 single point, 19 runs (6 atoms): from 30 s (294 k-points, light settings) to 5.0 min (392 k-points, spin-polarised, light settings) on 4 vCPUs (Intel Xeon), summing to 28 min.", "r²SCAN+rVV10 single point, 10 runs (spin-polarised): from 20 s (12 atoms, 196 k-points, light settings) to 1.9 min (24 atoms, 108 k-points, light settings) on 16 vCPUs (Intel Xeon), summing to 7.1 min.", "r²SCAN+rVV10 relaxation, 6 runs (spin-polarised): from 78 s (6 atoms, 384 k-points, 8 steps) to 5.0 min (12 atoms, 196 k-points, 8 steps) on 16 vCPUs (Intel Xeon), summing to 18 min.", "r²SCAN+rVV10 single point with band energies (12 atoms, 392 k-points, bands at 186 k-points, spin-polarised): 2.1 min on 16 vCPUs (Intel Xeon).", "r²SCAN+rVV10 single point with density of states (12 atoms, 100 k-points, 800-point k-mesh for the density of states, spin-polarised): 97 s on 16 vCPUs (Intel Xeon).", "r²SCAN+rVV10+SOC single point with density of states (12 atoms, 100 k-points, 800-point k-mesh for the density of states): 11 min on 16 vCPUs (Intel Xeon).", "Together these used 13 vCPU-hours."]}}